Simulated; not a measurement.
{"formula": "Y6AuSb2", "space_group": "P-62m", "property": "Bader charges", "method": {"name": "r²SCAN+rVV10, with Bader's analysis of the density", "program": "our DFT code", "known_error": "In our tests on over 100 crystals, our DFT code's and VASP's mean charges of an element differed by 0.01 e in the median, and by about 0.3 e at most, in perchlorates, where our DFT code's match a calculation with all the electrons."}, "notes": ["A Bader charge is not an oxidation state: in a salt it's usually smaller, and in an alloy it also counts how the atoms share the space.", "Our own script averages the atoms' charges, and gives any maximum of the density on a bond between two like atoms of a non-metal or metalloid to those atoms.", "Electrons between the atoms, as in an electride, count as an atom's unless the density has a maximum there.", "The values leave out spin–orbit coupling.", "The remaining notes are on the crystal's structure and ground state.", "r²SCAN+rVV10 can give a metal moments that are too large, or that the real one lacks, and can choose the wrong order."], "structure": {"cell": {"a": 8.287, "c": 4.194}, "sites": [["Y", "3f", 0.4066, 0, 0], ["Y", "3g", 0.7531, 0, 0.5], ["Au", "1a", 0, 0, 0], ["Sb", "2d", "1/3", "2/3", 0.5]], "relaxed_in": "r²SCAN+rVV10", "starting_structure": "a calculated one from the Alexandria database"}, "values": {"mean_charges_e": {"Y": 1.28, "Au": -3.18, "Sb": -2.26}, "mean_basin_volumes_Å3": {"Y": 20.3, "Au": 41.5, "Sb": 43.2}}, "ground_state": {"method": "r²SCAN+rVV10", "program": "our DFT code", "energy_above_hull_meV_per_atom": 7, "magnetic_order": "ferromagnetic"}, "run_times": {"this_property": ["Our DFT code, r²SCAN+rVV10 single point with Bader charges (9 atoms, 432 k-points, spin-polarised): 47 s on 16 vCPUs (AMD EPYC)."]}}